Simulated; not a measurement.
{"formula": "Nb12In3Sb", "space_group": "Pmmm", "property": "magnetic ground state among collinear orders", "method": {"name": "r²SCAN", "program": "dft", "known_error": "On metals with no moment on V to Ni or in an f shell in our tests, it told rightly whether a magnet has a net moment or is an antiferromagnet in 4 of 7, gave moments to 7 of 18 that have no magnetic order, and made weak magnets' moments several times too large. Its competing phases and elements may have used any of our builds. Put on one zero, their energies agreed within 0.13 meV per atom in nine of ten, but about one magnetic run in fifty ended in another state."}, "notes": ["The moments are spins alone, and a site's is that within a sphere whose radius is about 0.4 of its atom's shortest bond.", "A label such as Nb1 counts that element's sites, in the structure's order.", "The polarisation is averaged over about 0.1 eV.", "The values leave out spin–orbit coupling."], "caution": "Some of these results are doubtful; see the notes after them.", "structure": {"cell": {"a": 5.296, "b": 5.304, "c": 10.618}, "sites": [["Nb", "2m", 0, 0.2509, 0], ["Nb", "2n", 0, 0.2524, 0.5], ["Nb", "2s", 0.5, 0, 0.1223], ["Nb", "2s", 0.5, 0, 0.3757], ["Nb", "4x", 0.252, 0.5, 0.2515], ["In", "1f", 0.5, 0.5, 0], ["In", "2q", 0, 0, 0.2505], ["Sb", "1h", 0.5, 0.5, 0.5]], "relaxed_in": "r²SCAN", "starting_structure": "a calculated one from the Alexandria database"}, "values": {"magnetic_order": "ferromagnetic", "kind_of_order_is_decided_in_this_method": false, "net_moment_μB_per_formula_unit": 1.71, "magnetisation_T": 0.067, "site_moments_μB": {"Nb1": 0.1, "Nb2": 0.06, "Nb3": 0.09, "Nb4": 0.07, "Nb5": 0.08}, "spin_polarisation_at_fermi_level_percent": 5, "list_of_orders": [{"order": "parallel spins", "energy_meV_per_magnetic_atom": 0}, {"order": "no moments", "energy_meV_per_magnetic_atom": 0.9}]}, "ground_state": {"method": "r²SCAN", "program": "dft", "energy_above_hull_meV_per_atom": 31}, "notes_on_the_results": {"notes": ["By their coarse meshes of k-points, the list's energies can be several meV off.", "The magnetic order is undecided, since the lowest states are too close to rank with confidence. One of them has no moments, and the values are for another. DFT often gives a metal weak moments that the real one lacks, so this one's may not be real.", "This is the lowest state found from 11 collinear starts. The list's distances and energies, per Nb, are from rougher runs with fewer k-points, on the structure relaxed from parallel spins. With the full k-points, and relaxed only where that promised a gain, the best other state lies 0.7 meV per Nb higher.", "Its states at the Fermi level have no value with spin–orbit coupling, since the ground state and the further runs with it and without it don't all have the same net moment, which may or may not be the coupling's doing."]}}